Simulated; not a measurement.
{"formula": "LaMgZn17", "space_group": "R3m", "property": "electric field gradients and quadrupole couplings", "method": {"name": "r²SCAN", "program": "dft", "known_error": "In our tests on 74 crystals, 83 quadrupole couplings of various elements lay typically 10% from the measured ones, and within 25% four times in five, though small ones can be far off."}, "notes": ["The gradients are for atoms at rest. Vzz is the tensor's principal value of largest size. A coupling is the size of eQVzz/h, for the isotope's tabulated quadrupole moment Q (Stone, IAEA, INDC(NDS)-0833, 2021). A site's number counts its element's sites in the structure's order."], "caution": "Some of these results are doubtful; see the notes after them.", "values": {"sites": {"La": {"Vzz_1e21_V_per_m2": 1.35, "asymmetry": 0.0, "Vzz_axis": "along c (towards a neighbouring Zn)", "isotope": "139La", "quadrupole_coupling_size_MHz": 6.73, "highest_NQR_line_MHz": 1.44}, "Mg": {"Vzz_1e21_V_per_m2": 0.49, "asymmetry": 0.0, "isotope": "25Mg", "quadrupole_coupling_size_MHz": 2.34, "highest_NQR_line_MHz": 0.701}, "Zn1": {"Vzz_1e21_V_per_m2": -0.86, "asymmetry": 0.0, "isotope": "67Zn", "quadrupole_coupling_size_MHz": 2.55, "highest_NQR_line_MHz": 0.764}, "Zn2": {"Vzz_1e21_V_per_m2": -3.13, "asymmetry": 0.0, "isotope": "67Zn", "quadrupole_coupling_size_MHz": 9.25, "highest_NQR_line_MHz": 2.77}, "Zn3": {"Vzz_1e21_V_per_m2": 2.69, "asymmetry": 0.16, "isotope": "67Zn", "quadrupole_coupling_size_MHz": 7.95, "highest_NQR_line_MHz": 2.37}, "Zn4": {"Vzz_1e21_V_per_m2": -1.04, "asymmetry": 0.47, "isotope": "67Zn", "quadrupole_coupling_size_MHz": 3.06, "highest_NQR_line_MHz": 0.883}, "Zn5": {"Vzz_1e21_V_per_m2": 2.49, "asymmetry": 0.48, "isotope": "67Zn", "quadrupole_coupling_size_MHz": 7.35, "highest_NQR_line_MHz": 2.12}, "Zn6": {"Vzz_1e21_V_per_m2": 3.37, "asymmetry": 0.83, "isotope": "67Zn", "quadrupole_coupling_size_MHz": 9.93, "highest_NQR_line_MHz": 2.7}}}, "structure": {"cell": {"a": 8.912, "c": 13.109}, "sites": [["La", "3a", 0, 0, -0.0003], ["Mg", "3a", 0, 0, 0.2951], ["Zn", "3a", 0, 0, 0.5566], ["Zn", "3a", 0, 0, 0.7572], ["Zn", "9b", 0.1665, 0.8335, 0.1473], ["Zn", "9b", 0.1702, 0.8298, 0.4981], ["Zn", "9b", 0.1708, 0.8292, 0.8396], ["Zn", "18c", 0.0393, 0.3663, 0.3281]], "relaxed_in": "r²SCAN", "starting_structure": "a calculated one from the Alexandria database"}, "ground_state": {"method": "r²SCAN", "program": "dft", "energy_above_hull_meV_per_atom": 58, "magnetic_order": "none"}, "notes_on_the_results": {"notes": ["At Mg, Zn1, Zn2, Zn3, Zn4, Zn5 and Zn6, a coarser mesh of k-points may change the gradient by up to a quarter, or by 0.04 × 10²¹ V/m² where it is small.", "Where the asymmetry is near 1, Vzz's sign and axis say little."]}, "run_times": {"this_property": ["r²SCAN single point with electric field gradients, 2 runs (19 atoms): 49 s (400 k-points) and 54 s (686 k-points) on 16 vCPUs (Intel Xeon)."]}}